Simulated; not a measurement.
{"formula": "C16H17BrN2O4", "space_group": "P-1", "property": "relaxed structure and formation energy", "method": {"name": "r²SCAN+rVV10", "program": "dft", "known_error": "On molecular and organic crystals with hydrogen in our tests, none with a Hubbard U, it put 14 formation energies 0.1 eV per atom below their measured enthalpies, and made volumes 5% too small, on average. Its competing phases and elements may have used any of our builds. Put on one zero, their energies agreed within 0.13 meV per atom in nine of ten, but about one magnetic run in fifty ended in another state."}, "notes": ["The hull is built from a list of measured and predicted phases of these elements, in the same method. Most of those were relaxed by a learned potential and then loosely by DFT, which in a few left the potential's cell as it was.", "The formation energy leaves out zero-point energy, which matters with so much hydrogen.", "The cohesive energy is relative to free atoms, and not to free molecules.", "An organic compound can lie far above the hull and still keep, since its bonds change only over high barriers.", "The groups are judged by their atoms' distances, and leave out bonds to metals.", "A label such as C1 counts that element's sites, in the structure's order.", "The formation energy is relative to graphite, H₂ molecules, O₂ molecules, N₂ molecules and solid Br₂.", "Our list of phases has no other structure of this formula, so none was compared.", "In a crystal of molecules, the gap in r²SCAN+rVV10 was typically 35 to 45% narrower than by G₀W₀ in our tests."], "structure": {"cell": {"a": 8.914, "b": 9.137, "c": 10.671, "alpha": 82.07, "beta": 72.46, "gamma": 66.58}, "sites": [["C", "2i", 0.0114, 0.3355, 0.3657], ["C", "2i", 0.0116, 0.28, 0.4988], ["C", "2i", 0.0152, 0.1779, 0.7583], ["C", "2i", 0.0941, 0.6368, 0.7129], ["C", "2i", 0.105, 0.7876, 0.4249], ["C", "2i", 0.1027, 0.8397, 0.2969], ["C", "2i", 0.1121, 0.4262, 0.1727], ["C", "2i", 0.1298, 0.2923, 0.5532], ["C", "2i", 0.1314, 0.2422, 0.6817], ["C", "2i", 0.1368, 0.1297, 0.936], ["C", "2i", 0.2296, 0.4824, 0.071], ["C", "2i", 0.2663, 0.7912, 0.7251], ["C", "2i", 0.3129, 0.9475, 0.2734], ["C", "2i", 0.4008, 0.5233, 0.6567], ["C", "2i", 0.4564, 0.7558, 0.6691], ["C", "2i", 0.4648, 0.4261, 0.3268], ["H", "2i", 0.1133, 0.0802, 0.0352], ["H", "2i", 0.1295, 0.2517, 0.937], ["H", "2i", 0.1972, 0.7981, 0.4661], ["H", "2i", 0.1751, 0.5341, -0.0109], ["H", "2i", 0.1867, 0.9008, 0.6853], ["H", "2i", 0.2205, 0.3434, 0.4967], ["H", "2i", 0.2235, 0.2567, 0.7204], ["H", "2i", 0.2256, 0.7969, 0.8329], ["H", "2i", 0.2387, 1.0201, 0.3608], ["H", "2i", 0.263, 0.0559, 0.8774], ["H", "2i", 0.2694, 0.5627, 0.1072], ["H", "2i", 0.3721, 0.0157, 0.1975], ["H", "2i", 0.3448, 0.481, 0.3998], ["H", "2i", 0.4096, 0.8381, 0.2984], ["H", "2i", 0.4468, 0.4715, 0.2296], ["H", "2i", 0.4817, 0.7989, 0.5672], ["H", "2i", 0.5029, 0.8109, 0.7254], ["O", "2i", 0.008, 0.1259, 0.8839], ["O", "2i", 0.1446, 0.376, 0.291], ["O", "2i", 0.204, 0.9124, 0.2176], ["O", "2i", 0.4171, 0.3918, 0.6283], ["N", "2i", 0.0278, 0.5807, 0.8345], ["N", "2i", 0.2501, 0.6532, 0.683], ["Br", "2i", 0.447, 0.3029, -0.0052]], "relaxed_in": "r²SCAN+rVV10", "before_relaxation": {"source": "a measured one from the Crystallography Open Database", "space_group": "P-1", "cell": {"a": 9.114, "b": 9.462, "c": 10.982, "alpha": 79.35, "beta": 72.14, "gamma": 65.19}, "sites": [["C", "2i", 0.0142, 0.3353, 0.3646], ["C", "2i", 0.0149, 0.2817, 0.4976], ["C", "2i", 0.0193, 0.1811, 0.7526], ["C", "2i", 0.0877, 0.638, 0.7114], ["C", "2i", 0.0973, 0.7845, 0.426], ["C", "2i", 0.0967, 0.8341, 0.2997], ["C", "2i", 0.1146, 0.4208, 0.1722], ["C", "2i", 0.1284, 0.2953, 0.5505], ["C", "2i", 0.13, 0.2455, 0.6775], ["C", "2i", 0.1384, 0.1252, 0.93], ["C", "2i", 0.231, 0.4749, 0.0705], ["C", "2i", 0.2548, 0.79, 0.7156], ["C", "2i", 0.3026, 0.9399, 0.2705], ["C", "2i", 0.3894, 0.5288, 0.661], ["C", "2i", 0.4415, 0.7553, 0.6622], ["C", "2i", 0.4784, 0.4215, 0.3288], ["H", "2i", 0.1272, 0.0751, 0.0148], ["H", "2i", 0.1268, 0.23, 0.9337], ["H", "2i", 0.173, 0.7951, 0.4607], ["H", "2i", 0.1793, 0.5278, 0.0007], ["H", "2i", 0.1877, 0.8862, 0.6761], ["H", "2i", 0.2041, 0.3382, 0.5003], ["H", "2i", 0.2062, 0.2558, 0.7118], ["H", "2i", 0.2207, 0.7968, 0.8078], ["H", "2i", 0.2374, 0.9968, 0.3459], ["H", "2i", 0.2465, 0.0684, 0.8766], ["H", "2i", 0.2537, 0.5495, 0.1039], ["H", "2i", 0.3538, 0.002, 0.2077], ["H", "2i", 0.3784, 0.4592, 0.3982], ["H", "2i", 0.3879, 0.8447, 0.2926], ["H", "2i", 0.4492, 0.4604, 0.2478], ["H", "2i", 0.4656, 0.7968, 0.5741], ["H", "2i", 0.4803, 0.799, 0.7133], ["O", "2i", 0.0112, 0.1281, 0.8777], ["O", "2i", 0.1465, 0.3733, 0.29], ["O", "2i", 0.1964, 0.9046, 0.2191], ["O", "2i", 0.4074, 0.3997, 0.6406], ["N", "2i", 0.0223, 0.5842, 0.8341], ["N", "2i", 0.2412, 0.6547, 0.6806], ["Br", "2i", 0.4406, 0.3033, 0.0052]]}}, "values": {"formation_energy_eV_per_atom": -0.207, "energy_above_hull_meV_per_atom": 257, "cohesive_energy_eV_per_atom": 4.85, "band_gap_eV": 2.54, "gap_is_direct": false, "least_direct_gap_eV": 2.57, "density_g_per_cm3": 1.67, "volume_Å3_per_atom": 9.5, "magnetic_order": "none", "covalent_groups_of_non_metals_per_formula_unit": {"C16H17BrN2O4": 1}, "dimensions_of_bonding": 0, "is_polar": false, "nearest_neighbours_Å": {"C–H": 1.08, "C–O": 1.22, "C–N": 1.3, "C–C": 1.37, "C–Br": 2.0}, "neighbours": {"C1, C3 and C6": "2 C at 1.37 to 1.44 Å and 1 O at 1.35 to 1.37 Å", "C2": "3 C (1 at 1.39, 1 at 1.41 and 1 at 1.44 Å)", "C4": "1 C at 1.37 Å and 2 N at 1.38 and 1.39 Å", "C5, C8 and C9": "1 H at 1.08 Å and 2 C at 1.39 to 1.41 Å (C–C–C 120 to 121°)", "C7 and C14": "1 N at 1.30 to 1.37 Å, 1 O at 1.22 to 1.36 Å and 1 C at 1.46 to 1.51 Å", "C10 and C13": "3 H at 1.09 to 1.10 Å and 1 O at 1.43 Å", "C11": "2 H at 1.09 Å (112° apart), 1 C at 1.46 Å and 1 Br at 2.00 Å (C–C–Br 112°)", "C12": "2 H at 1.09 and 1.10 Å (109° apart), 1 N at 1.47 Å and 1 C at 1.53 Å (N–C–C 102°)", "C15 and C16": "2 H at 1.09 to 1.10 Å (108 to 109° apart) and 2 C at 1.51 to 1.53 Å (C–C–C 103 to 104°)", "H1, H2, H3, H4, H5, H6, H7, H8, H9, H10, H11, H12, H13, H14, H15, H16 and H17": "1 C at 1.08 to 1.10 Å", "O1, O2 and O3": "2 C at 1.35 to 1.43 Å (106 to 117° apart)", "O4": "1 C at 1.22 Å", "N1": "2 C at 1.30 and 1.38 Å (105° apart)", "N2": "3 C (1 at 1.37, 1 at 1.39 and 1 at 1.47 Å)", "Br": "1 C at 2.00 Å"}, "lowest_mixture_of_other_formulas": [{"formula": "C", "share_of_atoms": 0.388}, {"formula": "H2O", "space_group": "R-3", "share_of_atoms": 0.225, "formation_energy_eV_per_atom": -1.067, "structure_is_from": "the Materials Project"}, {"formula": "NH3·H2O", "space_group": "Pbca", "share_of_atoms": 0.175, "formation_energy_eV_per_atom": -0.675}, {"formula": "NH4Br", "space_group": "P-43m", "share_of_atoms": 0.15, "formation_energy_eV_per_atom": -0.6, "structure_is_from": "the Materials Project"}, {"formula": "CH4", "space_group": "I-43m", "share_of_atoms": 0.062, "formation_energy_eV_per_atom": -0.258, "structure_is_from": "the Materials Project"}], "energy_above_that_mixture_meV_per_atom": 257}, "measured": ["Measured at 293 K: a = 9.114 Å, b = 9.462 Å, c = 10.982 Å, α = 79.35°, β = 72.14° and γ = 65.19° (Babu et al., The Journal of organic chemistry, 2019; COD 4034632). The relaxed volume is 6.9% smaller. In the measured cell, the relaxed fractional coordinates put every atom but H within 0.18 Å of its measured place, and every H within 0.34 Å. A measured place of H is often rough, above all where it was found with X-rays, which hardly see H and put it too near the atom that it is bonded to."], "notes_on_the_results": {"notes": ["DFT reaches this structure both by itself and after a learned potential has taken the relaxation's first steps. No distortion of lower symmetry was looked for, except any that an order of spins or orbitals brings, so the crystal may be unstable against one.", "Its volume ends 7% smaller than in the measured structure from which it began. The calculation leaves out thermal and zero-point expansion.", "The strongest bonds, judged by their lengths, form separate C₁₆H₁₇O₄N₂Br groups, and the shortest contact between those is H–H at 1.98 Å. Between atoms other than H it is C–O at 3.10 Å.", "No moments survive from a start with parallel spins.", "The band gap is indirect, from a point near k = (0.23, 0.05, 0.35) to the zone-boundary point k = (0.5, 0.5, 0). The least direct gap lies at Γ. Here k is in the reciprocal axes of the conventional cell."]}, "run_times": {"relaxation_and_ground_state": ["The learned potential PET-MAD, first guess at the structure, which DFT may not use (80 atoms): 29 s on 4 vCPUs (Intel Xeon).", "r²SCAN+rVV10 single point, 2 runs (80 atoms, spin-polarised): 23 s (12 k-points) and 65 s (18 k-points) on 16 vCPUs (Intel Xeon).", "r²SCAN+rVV10 relaxation, 3 runs (80 atoms): from 26 s (12 k-points, 15 steps) to 50 s (60 k-points, 2 steps) on 16 vCPUs, summing to 1.7 min.", "r²SCAN+rVV10 single point with band energies, 2 runs (80 atoms, 18 k-points): 52 s (bands at 95 k-points) and 96 s (bands at 52 k-points) on 16 vCPUs (Intel Xeon).", "Together these used 93 vCPU-minutes."]}}